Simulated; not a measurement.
{"formula": "PbSnTe2", "space_group": "P4/mmm", "property": "surface energy and band edges", "of": {"face": "(1 1 0)", "termination": "PbSnTe2, with PbSnTe2 at 3.21 Å beneath it as cut"}, "method": {"name": "r²SCAN+rVV10 on a slab, with HSE06 for the band edges that are marked so", "program": "dft", "known_error": "In our tests on ten faces, ionisation energies were on average 0.4 eV off in HSE06 and 0.8 in r²SCAN, and up to 1.1 and 1.7 too low (MgO), and seven faces' affinities 0.3 and 0.4 eV off on average, and up to 0.9 and 1.2; the surface energy is untested."}, "notes": ["The cut breaks 4.9 Pb–Te (3.21 Å) and 4.9 Sn–Te (3.21 Å) bonds per nm², for the two new faces together.", "The slab is bare and stoichiometric. A learned potential (PET-OMat) chose its cut and starting positions, from which r²SCAN+rVV10 relaxed it, with its middle held. A reconstruction may have been missed.", "The remaining notes are on the crystal's structure and ground state.", "Without spin–orbit coupling, the gap in r²SCAN+rVV10 of a compound of Pb, Bi or Po can be far wider than the real one, as it is in PbTe and Bi₂Te₃.", "With spin–orbit coupling a gap in r²SCAN+rVV10 is usually too narrow, so it needn't be nearer the real one than the gap without."], "caution": "Some of these results are doubtful; see the notes after them.", "values": {"surface_energy_J_per_m2": 0.33, "ionisation_energy_eV": 4.04, "electron_affinity_eV": 3.9, "ionisation_energy_hse06_eV": 4.11, "electron_affinity_hse06_eV": 3.83, "gap_at_face_eV": 0.13, "tensile_surface_stress_averaged_over_directions_N_per_m": 0.0, "outer_atoms_move_out_from_slab_middle_A": {"Sn": -0.25, "Te": {"least": -0.12, "greatest": 0.06}, "Pb": -0.14}}, "structure": {"cell": {"a": 4.537, "c": 6.414}, "sites": [["Pb", "1a", 0, 0, 0], ["Sn", "1d", 0.5, 0.5, 0.5], ["Te", "1b", 0, 0, 0.5], ["Te", "1c", 0.5, 0.5, 0]], "relaxed_in": "r²SCAN+rVV10", "starting_structure": "an ordered model of a disordered alloy, made by putting other elements into a structure from the Materials Project or the Crystallography Open Database and relaxing it with the learned potential PET-OMat", "slab": {"atoms": 28, "thickness_A": 22.5, "surface_cell": {"a": 6.42, "b": 6.41, "gamma": 90.0}}}, "ground_state": {"method": "r²SCAN+rVV10", "program": "dft", "energy_above_hull_meV_per_atom": 8, "magnetic_order": "none"}, "notes_on_the_results": {"notes": ["The values leave out spin–orbit coupling, which takes the crystal's gap from 0.13 to 0.00 eV, and can move both band edges. If it inverts the bands, the real face may have states that cross the gap."]}, "run_times": {"this_property": ["The learned potential PET-OMat, first guess at the structure, which DFT may not use (4 atoms): 9 s on 4 vCPUs (AMD EPYC).", "The learned potential PET-OMat, screening and relaxations of candidate slabs, 3 runs (at most 128 atoms): from 25 s (1 face) to 1.8 min (12 faces) on 16 vCPUs, summing to 2.8 min.", "r²SCAN+rVV10 single point, 12 runs: from 7 s (4 atoms, 294 k-points) to 1.8 min (16 atoms, 28 k-points, cell with vacuum) on 4 vCPUs, summing to 4.6 min.", "r²SCAN+rVV10 single point, 6 runs (cell with vacuum): from 10 s (20 atoms, 25 k-points) to 36 s (40 atoms, 20 k-points) on 16 vCPUs (AMD EPYC), summing to 2.1 min.", "r²SCAN+rVV10 relaxation in a fixed cell (8 atoms, 25 k-points, cell with vacuum, 4 steps): 15 s on 4 vCPUs (AMD EPYC).", "r²SCAN+rVV10 relaxation in a fixed cell, 8 runs (cell with vacuum): from 11 s (12 atoms, 25 k-points, 5 steps) to 41 s (40 atoms, 12 k-points, 5 steps) on 16 vCPUs (AMD EPYC), summing to 3.6 min.", "r²SCAN+rVV10 single point with band energies, 4 runs (cell with vacuum): from 6 s (12 atoms, 49 k-points, bands at 17 k-points) to 80 s (40 atoms, 20 k-points, bands at 14 k-points) on 16 vCPUs, summing to 3.4 min.", "r²SCAN+rVV10 single point with band energies, 2 runs (4 atoms, bands at 1 k-point): 6 s (108 k-points) and 9 s (245 k-points) on 4 vCPUs.", "HSE06 single point with band energies, 4 runs (4 atoms, 108 k-points): from 12 s (bands at 1 k-point) to 16 s (bands at 4 k-points) on 16 vCPUs (AMD EPYC), summing to 52 s.", "HSE06 single point, 4 runs (cell with vacuum): from 36 s (8 atoms, 16 k-points) to 6.0 min (24 atoms, 6 k-points) on 16 vCPUs (AMD EPYC), summing to 15 min.", "Together these used 7.6 vCPU-hours.", "These runs were for 5 cuts of its faces together."]}}